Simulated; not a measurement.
{"formula": "Eu2(HPO3)3", "space_group": "P-1", "property": "electric field gradients and quadrupole couplings", "method": {"name": "r²SCAN", "program": "dft", "known_error": "In our tests on 74 crystals, none a known magnet or with a U, 83 quadrupole couplings lay typically 10% from the measured ones, but small ones can be far off, and in four salts with nearly degenerate d orbitals Fe's Mössbauer splittings were mostly 1.6 to 3 times too large."}, "notes": ["The gradients are for atoms at rest. Vzz is the tensor's principal value of largest size. A coupling is the size of eQVzz/h, for the isotope's tabulated quadrupole moment Q (Stone, IAEA, INDC(NDS)-0833, 2021). A site's number counts its element's sites in the structure's order.", "Spin–orbit coupling is left out, which can move the gradients at and beside Eu. In our tests it moved some heavy elements' by next to nothing, and Bi's in Bi₂Se₃ by over half.", "The gradients are those of the magnetic state, whose order, uneven filling of the orbitals or slight distortion can give a site a gradient or an asymmetry that the structure's symmetry forbids. Where it makes a site's atoms differ, the largest is given. An NQR line leaves out the hyperfine field of that order, which would split it.", "Our tests had no ²H. Where water or a CH₃, NH₃ or NH₄ group turns, a measured coupling is an average, and can be far smaller.", "The remaining notes are on the crystal's structure and ground state.", "r²SCAN puts Eu's filled 4f levels too high, which narrows the gap of a compound of divalent Eu or closes it, and its volume can be 5% too small. It also binds trivalent Eu too weakly, by about 0.6 eV for each Eu atom beyond its usual error, in our test against measurement.", "Beside the open 4f shell of trivalent Ce, Eu or Yb, the gap in r²SCAN usually opens at the 4f levels, and was 4 to 8 times too narrow in our tests on five oxides.", "r²SCAN can choose the wrong magnetic order, or give one to a crystal that really has none."], "caution": "Some of these results are doubtful; see the notes after them.", "values": {"sites": {"Eu1": {"Vzz_1e21_V_per_m2": null}, "Eu2": {"Vzz_1e21_V_per_m2": null}, "H1": {"Vzz_1e21_V_per_m2": 1.72, "asymmetry": 0.05, "isotope": "2H", "quadrupole_coupling_size_MHz": 0.119, "highest_NQR_line_MHz": 0.091}, "H2": {"Vzz_1e21_V_per_m2": 1.77, "asymmetry": 0.02, "isotope": "2H", "quadrupole_coupling_size_MHz": 0.122, "highest_NQR_line_MHz": 0.092}, "H3": {"Vzz_1e21_V_per_m2": 1.67, "asymmetry": 0.0, "isotope": "2H", "quadrupole_coupling_size_MHz": 0.115, "highest_NQR_line_MHz": 0.087}, "P1": {"Vzz_1e21_V_per_m2": 2.12, "asymmetry": 0.6}, "P2": {"Vzz_1e21_V_per_m2": 2.15, "asymmetry": 0.78}, "P3": {"Vzz_1e21_V_per_m2": -3.07, "asymmetry": 0.89}, "O1": {"Vzz_1e21_V_per_m2": 7.52, "asymmetry": 0.22, "Vzz_axis": "towards a neighbouring P", "isotope": "17O", "quadrupole_coupling_size_MHz": 4.66, "highest_NQR_line_MHz": 1.38}, "O2": {"Vzz_1e21_V_per_m2": 7.61, "asymmetry": 0.35, "Vzz_axis": "towards a neighbouring P", "isotope": "17O", "quadrupole_coupling_size_MHz": 4.71, "highest_NQR_line_MHz": 1.38}, "O3": {"Vzz_1e21_V_per_m2": 7.03, "asymmetry": 0.45, "Vzz_axis": "towards a neighbouring P", "isotope": "17O", "quadrupole_coupling_size_MHz": 4.35, "highest_NQR_line_MHz": 1.26}, "O4": {"Vzz_1e21_V_per_m2": 7.51, "asymmetry": 0.1, "Vzz_axis": "towards a neighbouring P", "isotope": "17O", "quadrupole_coupling_size_MHz": 4.65, "highest_NQR_line_MHz": 1.39}, "O5": {"Vzz_1e21_V_per_m2": 7.37, "asymmetry": 0.3, "Vzz_axis": "towards a neighbouring P", "isotope": "17O", "quadrupole_coupling_size_MHz": 4.56, "highest_NQR_line_MHz": 1.34}, "O6": {"Vzz_1e21_V_per_m2": 7.61, "asymmetry": 0.22, "Vzz_axis": "towards a neighbouring P", "isotope": "17O", "quadrupole_coupling_size_MHz": 4.71, "highest_NQR_line_MHz": 1.4}, "O7": {"Vzz_1e21_V_per_m2": 7.3, "asymmetry": 0.22, "Vzz_axis": "towards a neighbouring P", "isotope": "17O", "quadrupole_coupling_size_MHz": 4.52, "highest_NQR_line_MHz": 1.34}, "O8": {"Vzz_1e21_V_per_m2": 7.46, "asymmetry": 0.19, "Vzz_axis": "towards a neighbouring P", "isotope": "17O", "quadrupole_coupling_size_MHz": 4.61, "highest_NQR_line_MHz": 1.37}, "O9": {"Vzz_1e21_V_per_m2": 7.53, "asymmetry": 0.25, "Vzz_axis": "towards a neighbouring P", "isotope": "17O", "quadrupole_coupling_size_MHz": 4.66, "highest_NQR_line_MHz": 1.38}}}, "structure": {"cell": {"a": 7.089, "b": 8.22, "c": 9.294, "alpha": 71.44, "beta": 69.19, "gamma": 64.7}, "sites": [["Eu", "2i", 0.1673, 0.2697, 0.4059], ["Eu", "2i", 0.2226, 0.7456, 0.8123], ["H", "2i", 0.2332, 0.2401, 0.7994], ["H", "2i", 0.4334, 0.126, 0.9941], ["H", "2i", 0.4604, 0.6635, 0.3455], ["P", "2i", 0.0545, 0.231, 0.7752], ["P", "2i", 0.33, 0.2934, 0.044], ["P", "2i", 0.3693, 0.7829, 0.4504], ["O", "2i", 0.0238, 0.5983, 0.3491], ["O", "2i", 0.1012, 0.3048, 0.1439], ["O", "2i", 0.139, 0.0657, 0.6959], ["O", "2i", 0.1063, 0.7842, 0.0672], ["O", "2i", 0.1657, 0.747, 0.5658], ["O", "2i", 0.3396, 0.4397, 0.8969], ["O", "2i", 0.3229, 0.9767, 0.3572], ["O", "2i", 0.4448, 0.2893, 0.1582], ["O", "2i", 0.4777, 0.2699, 0.4459]], "relaxed_in": "r²SCAN", "starting_structure": "a calculated one from the Materials Project"}, "ground_state": {"method": "r²SCAN", "program": "dft", "energy_above_hull_meV_per_atom": 61, "magnetic_order": "ferromagnetic", "kind_of_order_is_decided_in_this_method": false}, "notes_on_the_results": {"notes": ["In 10²¹ V/m², Vzz comes out as +11.9 (asymmetry 0.11) at Eu1 and +8.56 (asymmetry 0.55) at Eu2. That isn't given as a value, since the f shell isn't half full, and this calculation can't be relied on for which of its orbitals are filled.", "By Löwdin's projections, O2's p orbital along the axis of Vzz holds 1.55 electrons, and the two across it 1.76 each on average; O6's p orbital along the axis of Vzz holds 1.55 electrons, and the two across it 1.75 each on average; O9's p orbital along the axis of Vzz holds 1.55 electrons, and the two across it 1.76 each on average. These counts move charge from anions to cations, so they compare only between sites with like neighbours, and to about 0.03 electron. In our tests such counts followed large changes of a gradient, but not always those of about 10%.", "Where the asymmetry is near 1, Vzz's sign and axis say little.", "The remaining notes are on the crystal's structure and ground state.", "Its Eu has a moment of about 6 μB, which marks it as trivalent, or nearly so. The real trivalent ion has no moment in its ground state, since its orbital moment, which is left out here, cancels its spin. r²SCAN also puts its one empty majority-spin 4f level at or just above the Fermi level, which closes any real gap or makes it far too narrow.", "The magnetic order is undecided, since the lowest states are too close to rank with confidence."]}, "run_times": {"this_property": ["r²SCAN single point with electric field gradients (34 atoms, 96 k-points, spin-polarised): 2.8 min on 16 vCPUs (Intel Xeon).", "r²SCAN single point (34 atoms, 96 k-points, spin-polarised): 3.5 min on 16 vCPUs (Intel Xeon).", "Together these used 99 vCPU-minutes."]}}